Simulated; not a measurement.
{"formula": "CsAuSeS2", "space_group": "C2/c", "property": "spin–orbit splittings at the band edges", "method": {"name": "r²SCAN with spin–orbit coupling", "program": "dft", "known_error": "In our tests on 11 semiconductors with no atom heavier than tellurium, r²SCAN's split-off energies were typically 5% under the measured ones (in Carrier and Wei, arXiv:cond-mat/0403409), while its gaps are usually too narrow, and its spin splittings have had only one test against measurement (Sakano et al., arXiv:1205.3005)."}, "notes": ["The bands, and so the gap, were made self-consistent with spin–orbit coupling, with no atom moved.", "The crystal has an inversion, which with time reversal keeps every level twofold, so no band's spins are split.", "Coordinates of k are in the reciprocal axes of the conventional cell.", "The remaining notes are on the crystal's structure and ground state.", "The gap in r²SCAN+rVV10 is typically 20 to 30% too narrow, by our tests."], "values": {"r²SCAN_gap_without_the_coupling_eV": 1.86, "r²SCAN_gap_with_the_coupling_eV": 1.84, "valence_top_at": "near k = (0.56, 0, −0.58)", "conduction_bottom_at": "zone-boundary point k = (0, 1, 0)", "valence_spin_splitting_meV": 0, "valence_spin_splitting_coefficient_α_eV_Å": 0, "conduction_spin_splitting_meV": 0, "conduction_spin_splitting_coefficient_α_eV_Å": 0}, "structure": {"cell": {"a": 6.321, "b": 13.432, "c": 7.375, "beta": 111.91}, "sites": [["Cs", "4e", 0, 0.1401, 0.25], ["Au", "4e", 0, 0.4181, 0.25], ["Se", "4e", 0, 0.8049, 0.25], ["S", "8f", 0.2222, 0.4077, 0.0655]], "relaxed_in": "r²SCAN+rVV10", "starting_structure": "a calculated one, made by putting other elements into a structure from the Materials Project or the Crystallography Open Database and relaxing it with the learned potential PET-OMat"}, "ground_state": {"method": "r²SCAN+rVV10", "program": "dft", "energy_above_hull_meV_per_atom": 7, "magnetic_order": "none"}, "notes_on_the_results": {"notes": ["Without the coupling, neither edge is a threefold level that lies clear of the other bands, so no split-off energy is given."]}, "run_times": {"this_property": ["r²SCAN single point, 2 runs (10 atoms): 15 s (36 k-points) and 27 s (180 k-points) on 4 vCPUs (Intel Xeon).", "r²SCAN single point with band energies (10 atoms, 36 k-points, bands at 98 k-points): 14 s on 16 vCPUs (Intel Xeon).", "r²SCAN single point with band energies, 2 runs (10 atoms, 36 k-points): 23 s (bands at 30 k-points) and 24 s (bands at 44 k-points) on 4 vCPUs (Intel Xeon).", "r²SCAN+SOC single point with band energies (10 atoms, 36 k-points, with a search for the band edges over many further k-points): 12 s on 16 vCPUs (Intel Xeon).", "Together these used 13 vCPU-minutes."]}}